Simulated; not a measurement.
{"formula": "LiTl(CO3)2", "space_group": "R-3", "property": "effective masses", "method": {"name": "r²SCAN without spin–orbit coupling or phonons, as the bare bands' conductivity masses, averaged over each edge's carriers at 300 K", "program": "The DFT code and BoltzTraP2 26.3.1", "known_error": "We have no test on bands as narrow as its holes', whose masses depend strongly on the functional, and whose real carriers often hop as small polarons, while in our tests the electrons' masses of 12 semiconductors were 8% off HSE06's."}, "notes": ["A carrier's mass is the harmonic mean over directions.", "The distance to the next band is the least at one k-point, among the states within 0.1 eV of the edge.", "Coordinates of k are in the reciprocal axes of the conventional cell.", "The remaining notes are on the crystal's structure and ground state.", "The gap in r²SCAN is typically 20 to 30% too narrow, by our tests."], "values": {"electron_mass_mₑ": 1.0, "electron_masses_by_direction_mₑ": {"in the ab plane": 0.69, "along c": 30}, "electron_density_of_states_mass_mₑ": 1.9, "effective_density_of_conduction_states_at_300_K_per_cm3": 6.4e+19, "conduction_bottom_at": "zone-boundary point k = (0, 0, 1.5)", "distance_to_the_next_conduction_band_eV": 3.54, "hole_mass_mₑ": 3.5, "hole_masses_by_direction_mₑ": {"in the ab plane": 2.4, "along c": 35}, "hole_density_of_states_mass_mₑ": 14, "effective_density_of_valence_states_at_300_K_per_cm3": 1.4e+21, "valence_top_at": "zone-boundary point k = (0, 0.5, 1)", "distance_to_the_next_valence_band_eV": 0.03}, "structure": {"cell": {"a": 4.809, "c": 15.509}, "sites": [["Li", "3a", 0, 0, 0], ["Tl", "3b", 0, 0, 0.5], ["C", "6c", 0, 0, 0.2509], ["O", "18f", 0.0243, 0.2786, 0.7489]], "relaxed_in": "r²SCAN", "starting_structure": "a calculated one from the Alexandria database"}, "ground_state": {"method": "r²SCAN", "program": "dft", "energy_above_hull_meV_per_atom": 0, "magnetic_order": "none"}, "run_times": {"this_property": ["r²SCAN single point with band energies (10 atoms, 98 k-points, bands at 114 k-points): 7 s on 4 vCPUs (Intel Xeon).", "r²SCAN single point with band energies, 4 runs (10 atoms, 98 k-points): from 3 s (bands at 265 k-points) to 13 s (bands at 320 k-points) on 16 vCPUs, summing to 26 s.", "BoltzTraP2, band interpolation and Boltzmann transport (10 atoms, 3 bands, 643 irreducible k-points): 8 s on 4 vCPUs (AMD EPYC).", "Together these used 7.9 vCPU-minutes."]}}